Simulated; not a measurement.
{"formula": "CaNiSiO4·H2O", "space_group": "Cc", "property": "relaxed structure and formation energy", "method": {"name": "r²SCAN+U (U = 2.4 eV on Ni)", "program": "dft", "known_error": "On oxides and halides with a U in our tests, it missed measured formation enthalpies by 0.03 eV per atom and volumes by 1% on average. Its competing phases and elements may have used any of our builds. Put on one zero, their energies agreed within 0.13 meV per atom in nine of ten, but about one magnetic run in fifty ended in another state."}, "notes": ["A learned potential took the relaxation's first steps, and DFT finished it. No distortion of lower symmetry was looked for, except any that an order of spins or orbitals brings, so the crystal may be unstable against one.", "The hull is built from a list of measured and predicted phases of these elements, in the same method. Most of those were relaxed by a learned potential and then loosely by DFT, which in a few left the potential's cell as it was.", "The energies of the metals with a U, and of O₂, F₂ and Cl₂, each have a shift that is fitted to measured formation enthalpies.", "The formation energy leaves out zero-point energy, which matters with so much hydrogen.", "A label such as H1 counts that element's sites, in the structure's order.", "Our list of phases has no other structure of this formula, so none was compared.", "In our tests on oxides of divalent Mn or Ni, the gap in r²SCAN with a U was mostly too narrow, by up to 1.8 eV.", "r²SCAN+U can choose the wrong magnetic order, or give one to a crystal that really has none."], "caution": "Some of these results are doubtful; see the notes after them.", "values": {"formation_energy_eV_per_atom": -2.22, "energy_above_hull_meV_per_atom": 44, "band_gap_eV": 3.54, "gap_is_direct": false, "least_direct_gap_eV": 3.57, "density_g_per_cm3": 3.27, "volume_Å3_per_atom": 10.61, "magnetic_order": "ferromagnetic", "kind_of_order_is_decided_in_this_method": false, "net_moment_μB_per_formula_unit": 2.0, "dimensions_of_bonding": 3, "is_polar": true, "nearest_neighbours_Å": {"H–O": 0.99, "Si–O": 1.62, "Ni–O": 1.95, "Ca–O": 2.34}, "neighbours": {"Ca": "7 O at 2.34 to 2.49 Å", "Ni": "4 O at 1.95 to 1.98 Å [NiO₄, with angles of 91 to 143°]", "H1 and H2": "1 O at 0.99 to 1.01 Å, facing 1 O at 1.65 to 1.74 Å (O–H···O 173 to 175°)", "Si": "4 O (1 at 1.62, 2 at 1.63 and 1 at 1.67 Å) [SiO₄ tetrahedron, angles 104 to 113°]", "O1": "1 Si at 1.62 Å and 2 Ca at 2.34 and 2.36 Å", "O2 and O5": "1 Si at 1.63 Å, 1 Ni at 1.96 to 1.98 Å (Si–O–Ni 124 to 127°) and 1 Ca at 2.38 to 2.47 Å", "O3": "2 H at 0.99 and 1.01 Å (107° apart) and 2 Ca at 2.39 and 2.49 Å (Ca–O–Ca 95°)", "O4": "1 Si at 1.67 Å, 2 Ni at 1.95 and 1.97 Å and 1 Ca at 2.49 Å"}, "shortest_distances_of_other_pairs_Å": {"Ni–Si": 2.98, "Ca–Si": 3.05, "Ca–Ni": 3.32, "Ni–Ni": 3.36, "Ca–Ca": 3.6}, "lowest_mixture_of_other_formulas": [{"formula": "CaSiO3", "space_group": "P-1", "share_of_atoms": 0.5, "formation_energy_eV_per_atom": -3.365, "structure_is_from": "the Materials Project"}, {"formula": "Ni(OH)2", "space_group": "P-3m1", "share_of_atoms": 0.5, "formation_energy_eV_per_atom": -1.164, "structure_is_from": "the Materials Project"}], "energy_above_that_mixture_meV_per_atom": 44}, "structure": {"cell": {"a": 5.07, "b": 15.717, "c": 5.412, "beta": 100.28}, "sites": [["Ca", "4a", 0, 0.0754, 0], ["Ni", "4a", 0.1408, 0.2485, 0.3735], ["H", "4a", 0.2978, 0.0812, 0.5722], ["H", "4a", 0.4713, 0.0125, 0.7505], ["Si", "4a", 0.1666, 0.3626, 0.8819], ["O", "4a", 0.2544, 0.4581, 0.8185], ["O", "4a", 0.288, 0.3345, 0.1689], ["O", "4a", 0.2905, 0.0408, 0.7111], ["O", "4a", 0.3049, 0.3003, 0.6907], ["O", "4a", 0.3402, 0.145, 0.3202]], "relaxed_in": "r²SCAN+U (U = 2.4 eV on Ni)", "before_relaxation": {"source": "a calculated one from the Open Quantum Materials Database", "space_group": "Cc", "cell": {"a": 5.047, "b": 15.652, "c": 5.386, "beta": 101.68}, "sites": [["Ca", "4a", 0, 0.0742, 0], ["Ni", "4a", 0.1386, 0.2496, 0.3663], ["H", "4a", 0.2946, 0.0842, 0.5741], ["H", "4a", 0.4752, 0.0127, 0.7533], ["Si", "4a", 0.1606, 0.3629, 0.8792], ["O", "4a", 0.2465, 0.4589, 0.809], ["O", "4a", 0.2853, 0.3367, 0.173], ["O", "4a", 0.2902, 0.043, 0.7156], ["O", "4a", 0.2945, 0.2979, 0.6922], ["O", "4a", 0.3292, 0.1447, 0.3166]]}}, "notes_on_the_results": {"notes": ["The lowest orders that were compared lie within 1 meV per magnetic atom of each other, so in this method the crystal would order only below about 10 K, if at all, unless other pairs of spins couple more strongly.", "Through its 7 O, Ca shares edges with 2 Ca, 2 Ni and 1 Si, and corners with 3 Si. Through its 4 O, Ni shares edges with 2 Ca, and corners with 2 Ni (Ni–O–Ni 118°) and 4 Si. Through its 4 O, Si shares an edge with 1 Ca, and corners with 3 Ca and 4 Ni.", "The formation energy is relative to fcc Ca, Ni's fitted energy, H₂ molecules, diamond Si and O₂'s fitted energy.", "The magnetic order is undecided, since the lowest states are too close to rank with confidence.", "Occupations of the d shells' natural orbitals, out of 1 for each spin, with U = 2.4 eV on Ni: Ni, majority 1.00 × 3, 0.99 × 2 and minority 1.00 × 2, 0.99, 0.13, 0.11.", "The electrons with a U may settle in several states, and this is the lowest that a search found in this cell.", "The band gap runs from the top of the valence bands at Γ in the majority spin to the bottom of the conduction bands at the zone-boundary point k = (0.5, 0.5, −0.5) in the other. The least direct gap within one spin lies at a point near k = (0.05, 0, 0.16). Here k is in the reciprocal axes of the conventional cell."]}, "run_times": {"relaxation_and_ground_state": ["The learned potential PET-OMat, first guess at the structure, which DFT may not use (20 atoms): 11 s on 4 vCPUs (AMD EPYC).", "r²SCAN+U single point, 8 runs (20 atoms): from 15 s (36 k-points, light settings) to 36 s (48 k-points, spin-polarised) on 4 vCPUs, summing to 3.5 min.", "r²SCAN+U single point, 12 runs (spin-polarised): from 10 s (20 atoms, 36 k-points, light settings) to 84 s (40 atoms, 120 k-points) on 16 vCPUs (Intel Xeon), summing to 6.3 min.", "r²SCAN+U search for the lowest filling of the orbitals, 2 runs (20 atoms, 12 k-points, spin-polarised, light settings): 23 to 57 s each on 4 vCPUs (Intel Xeon).", "r²SCAN+U relaxation (20 atoms, 48 k-points, spin-polarised, 6 steps): 27 s on 16 vCPUs (Intel Xeon).", "r²SCAN+U single point with band energies, 3 runs (20 atoms, 240 k-points, spin-polarised): from 26 s (bands at 24 k-points) to 39 s (bands at 15 k-points) on 16 vCPUs (Intel Xeon), summing to 1.7 min.", "Together these used 2.6 vCPU-hours."]}}